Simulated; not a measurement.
{"series": "Guests put into the same voids of amorphous NbN, in which only the guest changes", "guest": "Hf", "host": "amorphous NbN", "what": "One extra Hf atom, put in turn into each cell's roomiest void and the roomiest that lies 4.5 Å or more from that, and the lowest way that was found out of the place in which it comes to rest. That can be the site of a host atom, which it has pushed away. These are single hops, often uphill or with neighbours moving too, and not a path across the film.", "method": "Plane-wave PAW DFT in our DFT code, in neutral cells at the host's own lattice, with a Gaussian smearing of 0.1 eV and no vibrational terms. r²SCAN relaxed the atoms to about 0.025 eV/Å, and ran climbing-image elastic bands to 0.06, at the one k-point (¼, ¼, ¼) and without the program's default test that a top has only one unstable direction. Its energies are single points with a search for lower electronic states, on a shifted 2×2×2 mesh, with a smooth cutoff centred on 510 eV, and are extrapolated to no smearing. PBEsol and RPBE have the same structures, scaled to the host's volume in that functional, with no relaxation or search of their own, so a very low barrier can come out negative. They start from r²SCAN's state, or for a foreign guest from V to Ni afresh, with a moment on it.", "search": "The learned potential PET-MAD-S 1.6 let the guest fall, up to six times, to any lower state that it found within 2 Å or behind a barrier under 0.3 eV. It then pulled it in up to 16 directions until it rested in a well 2 Å or more away, and relaxed up to six of those paths. r²SCAN ran up to four of the lowest. From r²SCAN's start, another learned potential then made bands to up to 32 points around the guest, and r²SCAN ran up to three of the lowest. Where r²SCAN met a lower start, both searches proposed again from there, for up to six rounds in all. r²SCAN's lowest band from the last start that moves the guest 1.8 Å or more is given, with any that ends in a well preferred.", "definitions": "The solution energy is the cell's with the guest, less the host's and that of an atom of the guest's element. Where the host relaxed to a lower state once the guest was taken out, that state is the reference (host_settled_by_eV). The barrier is the path's top over its start, and the top over the element is the sum of those two. Any settling of the glass along the path counts in its top and end. An element's reference is its crystal, relaxed in each functional: hexagonal close-packed Hf. A rate is (kT/h) exp(−barrier/kT), with that prefactor assumed, for a guest that is already at the start. It ignores the hop back, and so is no rate of diffusion. Neighbours lie within 0.45 Å of the sum of the two covalent radii. Charges and volumes are Bader's, and are null where the program warned of unstable basins at or beside the guest, and for Be, whose charges proved erratic. Moments are Hirshfeld's, and in a host that is otherwise no magnet a small one on the cell alone may be an artefact. atoms_near lists those within 3.6 Å of the guest, by their x, y and z from it in Å. band is at the one k-point, and gives each image's distance of the guest from its start in Å, and its energy in eV. Of the other bands, an unfinished one was usually stopped as too high, so its top is no saddle, and one to no well ends under 0.05 eV below its top. band's_warnings are the program's own codes. estimated_change_at_a_relaxed_volume_eV comes from the pressures and the bulk modulus, and isn't included in any value.", "lab_check": "This missed its check. It rests on three loose measurements of Cu's activation energy, with a mark of 25% on average. The last probably includes the energy of solution, and our mean top over the element is 58% under it. We found no value that we could use for amorphous Ta–N, Ta–Si–N, Ti–Si–N, W–N or a carbide. In 32 scored cases in metallic glasses the same barrier was on average 53% off, and too low in all. So these single hops' barriers and rates shouldn't be taken for those of long-range diffusion. No solution energy was checked.", "known_errors": "Sites differ, so in nitrides and carbides a case's mean solution energy has a standard error of about 0.24 eV (34% of its typical size), and its mean barrier one of 0.23 eV (18%). In other hosts those are 0.16 eV (26%) and 0.18 eV (16%). A missed path leaves a barrier too high, and a missed site leaves a solution energy too high and usually its barrier too low. A settling of the glass that no run exposed counts as binding, and leaves a solution energy too low. The later rounds of the search lowered the first round's top by over 0.1 eV in 161 of 791 voids. In 5% of hops the motion across the top is chiefly the host's, so the barrier of the guest's own step may differ. In 15 cases, a search twice as hard from another seed moved 90 solution energies by a mean of 0.24 eV (31% of their mean size): 22 down and 14 up by over 0.1 eV, and at worst by 2.0. It moved 88 barriers by a mean of 0.29 eV (22% of their mean size): 22 down and 24 up by over 0.1 eV, and at worst by 2.5. It moved those 15 cases' mean barriers by a mean of 0.16 eV (12% of their mean size). Going from the one k-point to the mesh moved 1309 barriers of voids and vacancies by a mean of 0.05 eV (5% of their mean size), and a 3×3×3 mesh then moved 16 voids' barriers by a mean of 0.02 eV (1% of their mean size). VASP's r²SCAN, on the same structures, differed from 23 barriers by a mean of 0.005 eV (0.5% of their mean size). The test of a top's order left 13 voids' barriers unchanged, 12 of them in metallic glasses. Three more, in trial cells of nitrides, gave no comparison, as the repeat found a lower start. No larger cell was tried.", "the_host": {"cells": "3 periodic cells with no surface, chosen from four or five for a low energy and no strong Bragg peak, though so small a cell can be partly ordered or demixed. Learned potentials quenched them from the melt (NEP89, under 1 GPa, at about 100 K/ps; PET-MAD-S 1.6 at about 200 K/ps), with springs to keep hot anions from pairing. The learned PET-MAD-S 1.6 annealed each briefly and kept whichever of 500 or more local disturbances, swaps of unlike atoms among them, lowered it, and r²SCAN relaxed it to about zero stress. Such a glass can still settle further, and a deposited film can be more porous, less pure or crystalline.", "atoms_in_a_cell": {"N": 56, "Nb": 56}, "in_r²SCAN_without_spin": {"density_g_cm3": 7.47, "one_cell's_rough_bulk_modulus_GPa": 240, "states_at_the_Fermi_level_per_eV_and_atom": 0.36, "mean_Bader_charges_e": {"N": -1.64, "Nb": 1.64}}}, "over_the_voids": {"top_over_the_element_eV": {"count": 6, "mean": {"r²SCAN": 0.6, "PBEsol": 0.35, "RPBE": 0.79}, "r²SCAN's_range": [-0.38, 1.62], "r²SCAN's_standard_error": 0.3, "methods'_agreement_beyond_0.05_eV": {"on_each_member's_sign": {"agree": 5, "disagree": 1}, "on_each_pair's_order": {"agree": 14, "disagree": 1}}}}, "voids": [{"cell": 1, "top_over_the_element_eV": {"r²SCAN": 1.03, "PBEsol": 0.68, "RPBE": 1.32}, "in_r²SCAN": {"start's_distance_from_the_void_Å": 0.5, "at_the_start": {"neighbours": {"N": {"count": 5, "shortest_Å": 2.07, "mean_Å": 2.21}, "Nb": {"count": 10, "shortest_Å": 2.79, "mean_Å": 3.02}}, "charge_e": 1.64, "volume_Å³": 11.7, "moment_μB": 0.0, "atoms_near": "N 1.43 0.86 1.23; N -0.19 1.99 -0.85; N -2.11 0.02 -0.54; N 0.27 -2.11 -0.61; N -0.19 -1.36 2.00; Nb 1.60 -2.04 1.03; Nb -1.89 2.03 0.63; Nb -0.08 0.74 2.79; Nb 1.23 -1.32 -2.30; Nb -1.60 -1.98 -1.44; Nb 2.92 0.27 -0.23; Nb -1.45 0.98 -2.41; Nb 1.34 1.64 -2.40; Nb -2.96 -0.88 1.18; N -2.21 0.70 2.40; N -0.29 2.78 1.92; Nb 1.48 2.98 0.73; N -0.75 -1.08 -3.16"}, "host_atoms_displaced_over_1_Å_at_the_start": {}, "rise_in_the_cell's_pressure_on_insertion_GPa": 1.81, "estimated_change_at_a_relaxed_volume_eV": {"solution_energy": -0.06, "barrier": 0.0}, "at_the_top": {"neighbours": {"N": {"count": 5, "shortest_Å": 2.07, "mean_Å": 2.27}, "Nb": {"count": 10, "shortest_Å": 2.72, "mean_Å": 3.17}}, "charge_e": 1.68, "volume_Å³": 13.4, "moment_μB": 0.0, "atoms_near": "N 0.59 1.98 0.01; N 0.44 -1.75 1.04; N -0.14 -1.20 -1.72; N 2.44 0.13 0.12; N 0.77 0.73 2.41; Nb 1.97 -1.41 -1.24; Nb -0.91 2.01 1.76; Nb -1.87 -2.04 1.07; Nb 2.15 1.51 -1.46; Nb -2.09 -0.77 -2.28; Nb 2.36 -0.86 2.10; Nb -0.38 -0.98 3.12; Nb 2.14 2.12 1.46; N -2.81 1.15 -1.65; Nb 0.56 -0.20 -3.44; Nb -3.58 0.30 0.07"}, "moving_most_across_the_top": "the guest", "at_the_end": {"neighbours": {"N": {"count": 5, "shortest_Å": 2.11, "mean_Å": 2.25}, "Nb": {"count": 10, "shortest_Å": 2.71, "mean_Å": 3.15}}, "charge_e": 1.66, "volume_Å³": 13.1, "moment_μB": 0.0}, "jump_Å": 2.21, "neighbours_left_behind": 7, "other_atoms_that_moved_over_1_Å": ["N 2.4", "Nb 1.8", "N 1.2"], "band": [[0.0, 0.0], [0.1, 0.2], [0.2, 0.61], [0.1, 1.18], [0.1, 0.36], [0.1, 0.51], [0.4, 1.16], [1.2, 1.83], [1.8, 1.97], [2.0, 1.79], [2.2, 1.7]], "other_bands'_tops_eV": ["3.56", "3.90 (unfinished)", "4.56 (unfinished)", "4.59 (unfinished)"], "moved_with_spin": false, "rise_in_the_cell's_pressure_from_start_to_top_GPa": -0.06}}, {"cell": 1, "doubts": ["Some of these results are doubtful; see the notes after them."], "top_over_the_element_eV": {"r²SCAN": 1.62, "PBEsol": 1.6, "RPBE": 1.54}, "in_r²SCAN": {"start's_distance_from_the_void_Å": 0.5, "at_the_start": {"neighbours": {"N": {"count": 6, "shortest_Å": 2.11, "mean_Å": 2.24}, "Nb": {"count": 10, "shortest_Å": 2.83, "mean_Å": 3.06}}, "charge_e": 1.92, "volume_Å³": 10.8, "moment_μB": 0.0, "atoms_near": "N 1.46 -1.26 0.86; N -1.27 0.90 -1.44; N -0.11 1.40 1.69; N -2.00 -0.94 0.75; N 1.53 0.05 -1.76; N -0.25 -1.90 -1.36; Nb 0.49 2.04 -1.90; Nb -0.51 -2.65 0.87; Nb -2.29 -0.93 -1.46; Nb -1.37 -0.05 2.65; Nb 2.95 0.64 -0.25; Nb 1.93 -2.11 -1.04; Nb 1.66 0.18 2.63; Nb -1.95 2.44 -0.12; Nb 1.27 2.85 0.96; N -0.16 3.41 -0.37; Nb 0.29 -0.83 -3.34; N -0.43 -2.06 2.86"}, "host_atoms_displaced_over_1_Å_at_the_start": {"N": 1}, "rise_in_the_cell's_pressure_on_insertion_GPa": 2.45, "estimated_change_at_a_relaxed_volume_eV": {"solution_energy": -0.11, "barrier": -0.32}, "at_the_top": {"neighbours": {"N": {"count": 6, "shortest_Å": 2.15, "mean_Å": 2.27}, "Nb": {"count": 11, "shortest_Å": 2.88, "mean_Å": 3.36}}, "charge_e": 2.21, "volume_Å³": 11.2, "moment_μB": 0.0, "atoms_near": "N -0.98 1.14 -1.54; N 0.45 -1.41 -1.63; N -1.90 -0.46 1.03; N 2.15 -0.26 0.56; N 0.33 -1.62 1.70; N 0.25 1.92 1.51; Nb -1.08 0.65 2.59; Nb 0.47 -2.90 -0.03; N 2.07 0.63 -2.00; Nb 2.53 -1.40 -1.14; Nb -1.33 2.83 -0.16; Nb 2.11 0.74 2.44; Nb 0.97 2.49 -2.01; Nb -2.39 -0.15 -2.59; Nb 3.27 1.28 -0.36"}, "moving_most_across_the_top": "Nb, 3.5 Å from the guest", "at_the_end": {"neighbours": {"N": {"count": 6, "shortest_Å": 2.03, "mean_Å": 2.21}, "Nb": {"count": 10, "shortest_Å": 2.78, "mean_Å": 3.27}}, "charge_e": 2.16, "volume_Å³": 10.8, "moment_μB": 0.0}, "jump_Å": 2.34, "neighbours_left_behind": 7, "other_atoms_that_moved_over_1_Å": ["Nb 2.2", "N 2.0", "Nb 1.7"], "band": [[0.0, 0.0], [0.2, 0.27], [0.6, 0.64], [0.6, 1.06], [0.8, 2.2], [0.7, 1.75], [1.1, 1.66], [2.3, 1.24], [2.4, 0.07], [2.4, 0.78], [2.3, 0.44]], "band's_warnings": ["neb_end_point"], "other_bands'_tops_eV": ["4.02", "3.79 (unfinished)", "4.24 (unfinished)", "4.38 (unfinished)", "4.63 (unfinished)"], "moved_with_spin": false, "rise_in_the_cell's_pressure_from_start_to_top_GPa": 2.45}, "notes_on_the_results": {"doubts": ["The motion across the top is chiefly that of other atoms, so the barrier of the hopping atom's own step may differ."]}}, {"cell": 2, "top_over_the_element_eV": {"r²SCAN": -0.14, "PBEsol": -0.5, "RPBE": 0.34}, "in_r²SCAN": {"start's_distance_from_the_void_Å": 0.2, "at_the_start": {"neighbours": {"N": {"count": 6, "shortest_Å": 2.19, "mean_Å": 2.28}, "Nb": {"count": 10, "shortest_Å": 2.92, "mean_Å": 3.25}}, "charge_e": 2.2, "volume_Å³": 11.3, "moment_μB": 0.0, "atoms_near": "N -1.37 -0.23 -1.69; N -0.98 -1.84 0.76; N 1.50 -1.20 -1.17; N 1.56 -0.17 1.64; N -1.81 0.81 1.13; N 0.82 2.30 0.46; Nb 0.24 -1.52 2.48; Nb 0.42 -0.48 -2.86; N 1.06 1.56 -2.30; Nb -0.97 2.69 1.07; Nb 2.66 -1.64 0.51; Nb -2.90 1.04 -0.76; Nb 2.70 1.43 1.02; Nb 2.87 0.62 -1.70; Nb -2.20 -2.33 -1.12; Nb -2.94 -1.01 1.54"}, "host_atoms_displaced_over_1_Å_at_the_start": {"Nb": 1}, "rise_in_the_cell's_pressure_on_insertion_GPa": 0.56, "estimated_change_at_a_relaxed_volume_eV": {"solution_energy": 0.0, "barrier": 0.0}, "at_the_top": {"neighbours": {"N": {"count": 3, "shortest_Å": 2.06, "mean_Å": 2.09}, "Nb": {"count": 10, "shortest_Å": 2.69, "mean_Å": 3.28}}, "charge_e": 1.67, "volume_Å³": 14.7, "moment_μB": 0.0, "atoms_near": "N 1.87 0.57 -0.67; N -1.30 -0.84 1.37; N -1.50 0.18 -1.52; Nb 0.52 1.04 -2.42; Nb 0.23 -0.15 2.85; Nb -2.54 -1.39 -0.34; Nb 2.77 -0.08 1.15; N -1.67 2.00 1.58; N 1.72 1.35 2.22; Nb -2.46 1.95 -0.38; Nb 0.72 -2.83 -1.74; N -1.38 -2.90 -1.26; N 1.82 -1.35 2.72; Nb 2.96 -0.89 -1.73"}, "moving_most_across_the_top": "the guest", "at_the_end": {"neighbours": {"N": {"count": 4, "shortest_Å": 2.1, "mean_Å": 2.21}, "Nb": {"count": 11, "shortest_Å": 2.79, "mean_Å": 3.22}}, "charge_e": 1.69, "volume_Å³": 13.3, "moment_μB": 0.0}, "jump_Å": 2.28, "neighbours_left_behind": 7, "other_atoms_that_moved_over_1_Å": ["Nb 1.2", "N 1.1"], "band": [[0.0, 0.0], [0.1, 0.31], [0.1, 0.15], [0.4, 0.03], [0.4, 0.23], [0.1, 0.27], [0.4, 0.8], [0.6, 1.14], [1.4, 2.34], [2.0, 1.71], [2.3, 1.38]], "other_bands'_tops_eV": ["2.56", "2.61", "2.77 (unfinished)", "3.31 (unfinished)", "3.57 (unfinished)", "4.57 (unfinished)"], "moved_with_spin": false, "rise_in_the_cell's_pressure_from_start_to_top_GPa": 0.13}}, {"cell": 2, "doubts": ["Some of these results are doubtful; see the notes after them."], "top_over_the_element_eV": {"r²SCAN": 0.84, "PBEsol": 0.83, "RPBE": 1.21}, "in_r²SCAN": {"start's_distance_from_the_void_Å": 0.6, "at_the_start": {"neighbours": {"N": {"count": 6, "shortest_Å": 2.18, "mean_Å": 2.29}, "Nb": {"count": 10, "shortest_Å": 2.77, "mean_Å": 3.1}}, "charge_e": 1.83, "volume_Å³": 12.2, "moment_μB": 0.0, "atoms_near": "N 1.43 0.97 -1.32; N 0.47 -1.15 1.91; N -1.91 1.01 0.75; N -1.05 0.38 -2.02; N -1.52 -1.71 0.31; N 1.29 -1.83 -0.81; Nb -1.63 -0.46 2.19; Nb 0.79 -0.64 -2.62; Nb -2.40 -1.15 -1.46; Nb -0.63 2.47 1.66; Nb 2.37 -1.80 0.99; Nb -2.37 1.82 -1.08; Nb 1.24 0.55 2.88; Nb -0.08 -3.08 0.90; Nb 2.12 2.43 0.01; Nb 0.22 2.18 -2.65"}, "host_atoms_displaced_over_1_Å_at_the_start": {"Nb": 2}, "rise_in_the_cell's_pressure_on_insertion_GPa": 3.09, "estimated_change_at_a_relaxed_volume_eV": {"solution_energy": -0.16, "barrier": 0.05}, "at_the_top": {"neighbours": {"N": {"count": 6, "shortest_Å": 2.18, "mean_Å": 2.27}, "Nb": {"count": 9, "shortest_Å": 2.8, "mean_Å": 3.15}}, "charge_e": 2.03, "volume_Å³": 12.3, "moment_μB": 0.0, "atoms_near": "N -1.48 -1.57 0.28; N -1.63 1.14 0.91; N 1.40 0.94 -1.40; N 0.56 -1.10 1.84; N -1.08 0.41 -2.02; N 1.28 -1.93 -0.90; Nb -1.58 -0.66 2.21; Nb 0.72 -0.69 -2.67; Nb -2.21 1.88 -0.94; Nb -2.37 -1.22 -1.55; Nb -0.10 -3.08 0.73; Nb 2.40 -1.94 0.85; Nb 2.08 2.47 -0.26; Nb 1.57 0.26 3.06; Nb 0.18 2.11 -2.83"}, "moving_most_across_the_top": "Nb, 4.2 Å from the guest", "at_the_end": {"neighbours": {"N": {"count": 3, "shortest_Å": 2.1, "mean_Å": 2.15}, "Nb": {"count": 10, "shortest_Å": 2.93, "mean_Å": 3.15}}, "charge_e": 1.5, "volume_Å³": 14.8, "moment_μB": 0.0}, "jump_Å": 2.52, "neighbours_left_behind": 10, "other_atoms_that_moved_over_1_Å": ["Nb 2.5"], "band": [[0.0, 0.0], [0.1, 0.38], [0.2, 0.94], [0.2, 1.48], [0.1, 0.52], [0.1, 0.29], [0.5, 0.06], [0.7, -0.17], [1.4, 0.09], [2.3, 0.45], [2.5, 0.36]], "band's_warnings": ["neb_end_point"], "other_bands'_tops_eV": ["1.74 (unfinished)", "3.20 (unfinished)", "3.68 (unfinished)"], "moved_with_spin": false, "rise_in_the_cell's_pressure_from_start_to_top_GPa": -0.5}, "notes_on_the_results": {"doubts": ["The motion across the top is chiefly that of other atoms, so the barrier of the hopping atom's own step may differ."]}}, {"cell": 3, "took_the_site_of_a_host_atom": "Nb", "doubts": ["Some of these results are doubtful; see the notes after them."], "top_over_the_element_eV": {"r²SCAN": -0.38, "PBEsol": -1.05, "RPBE": -0.33}, "in_r²SCAN": {"start's_distance_from_the_void_Å": 2.2, "at_the_start": {"neighbours": {"N": {"count": 7, "shortest_Å": 2.14, "mean_Å": 2.31}, "Nb": {"count": 11, "shortest_Å": 2.97, "mean_Å": 3.34}}, "charge_e": 2.3, "volume_Å³": 10.9, "moment_μB": 0.0, "atoms_near": "N -0.38 1.77 1.15; N -0.86 -1.95 0.31; N -1.75 0.83 -0.98; N 0.10 -0.25 -2.22; N 1.67 1.45 -0.70; N 1.92 -1.48 -0.01; N 0.90 -0.31 2.52; Nb 1.66 2.13 1.24; Nb 0.76 1.69 -2.46; Nb 1.18 -2.04 -2.02; Nb -0.75 0.79 2.96; Nb -2.11 -0.64 -2.29; Nb -2.34 2.13 0.40; Nb 0.85 -3.23 0.66; Nb 3.36 0.02 -0.83"}, "host_atoms_displaced_over_1_Å_at_the_start": {"N": 4, "Nb": 1}, "rise_in_the_cell's_pressure_on_insertion_GPa": 2.37, "estimated_change_at_a_relaxed_volume_eV": {"solution_energy": -0.11, "barrier": 0.04}, "at_the_top": {"neighbours": {"N": {"count": 5, "shortest_Å": 2.1, "mean_Å": 2.2}, "Nb": {"count": 12, "shortest_Å": 2.82, "mean_Å": 3.23}}, "charge_e": 1.89, "volume_Å³": 11.4, "moment_μB": 0.0, "atoms_near": "N -0.10 -0.22 2.08; N 1.13 1.64 -0.80; N -1.35 1.67 0.05; N 0.96 -1.16 -1.58; N -1.73 -1.53 -0.67; Nb -0.88 -0.86 -2.54; Nb 1.91 -1.23 1.76; Nb -0.01 -2.85 -0.48; Nb -0.81 2.03 -1.99; Nb -1.94 1.11 2.00; Nb 0.36 2.92 0.74; N 3.00 -0.47 0.14; Nb 2.42 0.34 -1.84; Nb 2.91 1.63 0.74; Nb 1.25 1.26 3.01; N -2.61 0.95 -2.24"}, "moving_most_across_the_top": "N, 4.1 Å from the guest", "at_the_end": {"neighbours": {"N": {"count": 5, "shortest_Å": 2.06, "mean_Å": 2.19}, "Nb": {"count": 11, "shortest_Å": 2.86, "mean_Å": 3.17}}, "charge_e": 1.93, "volume_Å³": 11.5, "moment_μB": 0.0}, "jump_Å": 2.05, "neighbours_left_behind": 7, "other_atoms_that_moved_over_1_Å": ["N 1.7", "Nb 1.5", "N 1.4", "Nb 1.3", "Nb 1.2"], "band": [[0.0, 0.0], [0.2, 0.34], [0.5, 0.4], [0.6, 0.44], [1.0, 0.86], [1.3, 1.33], [1.5, 1.61], [1.4, 0.99], [1.5, 0.98], [1.7, 1.08], [2.0, 1.3]], "band's_warnings": ["neb_end_point"], "other_bands'_tops_eV": ["3.20", "4.46 (unfinished)", "4.49 (unfinished)", "6.52 (unfinished)"], "moved_with_spin": false, "rise_in_the_cell's_pressure_from_start_to_top_GPa": -0.56}, "notes_on_the_results": {"doubts": ["The motion across the top is chiefly that of other atoms, so the barrier of the hopping atom's own step may differ."]}}, {"cell": 3, "took_the_site_of_a_host_atom": "Nb", "top_over_the_element_eV": {"r²SCAN": 0.65, "PBEsol": 0.52, "RPBE": 0.65}, "in_r²SCAN": {"start's_distance_from_the_void_Å": 2.3, "at_the_start": {"neighbours": {"N": {"count": 5, "shortest_Å": 2.1, "mean_Å": 2.18}, "Nb": {"count": 10, "shortest_Å": 2.85, "mean_Å": 3.29}}, "charge_e": 2.11, "volume_Å³": 12.0, "moment_μB": 0.0, "atoms_near": "N 0.47 1.46 1.43; N -1.10 -0.25 -1.78; N 0.42 -1.52 1.43; N -1.99 0.59 0.86; N 1.74 -0.43 -1.44; Nb 1.61 -0.03 2.36; Nb -0.74 -2.93 0.36; Nb -2.68 0.90 -1.19; Nb 1.45 -2.40 -1.35; Nb -1.23 2.56 1.45; N -2.64 -1.94 0.03; Nb 3.28 -0.31 0.00; Nb 1.84 2.84 0.78; Nb 2.29 1.39 -2.23"}, "host_atoms_displaced_over_1_Å_at_the_start": {"N": 2, "Nb": 3}, "rise_in_the_cell's_pressure_on_insertion_GPa": 2.1, "estimated_change_at_a_relaxed_volume_eV": {"solution_energy": -0.09, "barrier": -0.19}, "at_the_top": {"neighbours": {"N": {"count": 5, "shortest_Å": 1.99, "mean_Å": 2.21}, "Nb": {"count": 9, "shortest_Å": 2.77, "mean_Å": 3.31}}, "charge_e": 2.16, "volume_Å³": 11.6, "moment_μB": 0.0, "atoms_near": "N -1.54 -1.25 -0.09; N 1.77 -1.08 0.23; N 0.03 0.79 1.96; N -0.04 1.84 -1.04; N -0.27 -0.63 -2.65; Nb 2.61 0.83 -0.40; Nb -2.88 0.10 0.74; N -2.77 1.25 -1.03; Nb -2.16 -1.02 -2.17; Nb 1.00 1.36 -2.76; Nb 0.61 3.20 0.33; Nb 1.16 -3.03 0.56; N 2.39 -0.16 -2.36; Nb 0.72 -0.45 3.35; N 2.52 2.30 1.05"}, "moving_most_across_the_top": "Nb, 3.5 Å from the guest", "at_the_end": {"neighbours": {"N": {"count": 5, "shortest_Å": 2.02, "mean_Å": 2.15}, "Nb": {"count": 8, "shortest_Å": 2.77, "mean_Å": 3.14}}, "charge_e": 2.15, "volume_Å³": 11.0, "moment_μB": 0.0}, "jump_Å": 2.41, "neighbours_left_behind": 7, "other_atoms_that_moved_over_1_Å": ["N 1.8", "Nb 1.8", "Nb 1.3"], "band": [[0.0, 0.0], [0.5, 0.37], [1.1, 1.08], [1.4, 1.89], [1.7, 3.16], [2.1, 3.47], [2.4, 3.19]], "other_bands'_tops_eV": ["3.64 (unfinished)", "3.72 (unfinished)"], "moved_with_spin": false, "rise_in_the_cell's_pressure_from_start_to_top_GPa": 1.75}}], "run_times": ["a search for paths on the learned potential PET-MAD-S 1.6 (113 atoms): 4,402 s on 16 vCPUs (AMD EPYC).", "r²SCAN relaxations and elastic bands in our DFT code, for a guest in a void, 18 runs (113 atoms): 16 to 161 s each on one H100.", "searches for saddles and their ends with a learned potential, and not DFT, 8 runs (113 atoms): 59 to 145 s each on one shared H100.", "searches for lower electronic states, and single points in r²SCAN, PBEsol and RPBE, in our DFT code, 6 runs (113 atoms): 79 to 89 s each on one H100.", "a search for paths on the learned potential PET-MAD-S 1.6, 4 runs (113 atoms): 1,754 to 3,218 s each on 4 vCPUs (AMD EPYC, Intel Xeon).", "r²SCAN relaxation of an element's crystal in our DFT code (2 atoms): 15 s on 8 vCPUs (AMD EPYC).", "PBEsol relaxation of an element's crystal in our DFT code (2 atoms): 10 s on 8 vCPUs (AMD EPYC).", "RPBE relaxation of an element's crystal in our DFT code (2 atoms): 11 s on 8 vCPUs (AMD EPYC).", "searches for lower electronic states, and single points in r²SCAN, PBEsol and RPBE, in our DFT code, 3 runs (112 atoms): 28 to 33 s each on one H200."]}